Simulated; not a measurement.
{"formula": "LiBaUN3", "space_group": "P2_1/m", "property": "relaxed structure and formation energy", "method": {"name": "r²SCAN", "program": "dft", "known_error": "On compounds of Pa to Cm in our tests, with or without rVV10, it missed over 50 measured formation enthalpies by 0.07 to 0.08 eV per atom and 147 volumes by 2.2% on average. Its competing phases and elements may have used any of our builds. Put on one zero, their energies agreed within 0.13 meV per atom in nine of ten, but about one magnetic run in fifty ended in another state."}, "notes": ["A learned potential took the relaxation's first steps, and DFT finished it. No distortion of lower symmetry was looked for, except any that an order of spins or orbitals brings, so the crystal may be unstable against one.", "The values with spin–orbit coupling rest on a further run, with no atom moved. All the others leave it out. With Pa to Cm we haven't tested the coupling's effect on the formation energy against measurement, and it can differ much between functionals and between programs.", "The hull is built from a list of measured and predicted phases of these elements, in the same method. Most of those were relaxed by a learned potential and then loosely by DFT, which in a few left the potential's cell as it was.", "In our tests the cohesive energies of Th to Cm missed by up to 1 eV per atom.", "A label such as N1 counts that element's sites, in the structure's order.", "The formation energy is relative to bcc Li, bcc Ba, α-U and N₂ molecules.", "In our tests against measurement, r²SCAN bound U₂N₃ too strongly, by 0.12 to 0.15 eV per atom, though it had UN's formation energy right.", "Uranium has no stable isotope, so this crystal is radioactive.", "The gap in r²SCAN is typically 20 to 30% too narrow, by our tests.", "With spin–orbit coupling a gap in r²SCAN is usually too narrow, so it needn't be nearer the real one than the gap without."], "structure": {"cell": {"a": 7.413, "b": 3.633, "c": 7.481, "beta": 107.86}, "sites": [["Li", "2e", 0.0922, 0.25, 0.0731], ["Ba", "2e", 0.7529, 0.25, 0.2095], ["U", "2e", 0.6587, 0.25, 0.6812], ["N", "2e", 0.3676, 0.25, 0.1514], ["N", "2e", 0.3701, 0.25, 0.5406], ["N", "2e", 0.9366, 0.25, 0.8028]], "relaxed_in": "r²SCAN", "before_relaxation": {"source": "a calculated one from the Alexandria database", "space_group": "P2_1/m", "cell": {"a": 7.466, "b": 3.639, "c": 7.546, "beta": 107.65}, "sites": [["Li", "2e", 0.0921, 0.25, 0.0735], ["Ba", "2e", 0.7545, 0.25, 0.2106], ["U", "2e", 0.6594, 0.25, 0.6797], ["N", "2e", 0.3677, 0.25, 0.155], ["N", "2e", 0.368, 0.25, 0.5349], ["N", "2e", 0.9393, 0.25, 0.8017]]}}, "values": {"formation_energy_eV_per_atom": -1.248, "energy_above_hull_meV_per_atom": 61, "cohesive_energy_eV_per_atom": 5.16, "band_gap_eV": 1.15, "gap_is_direct": true, "least_direct_gap_eV": 1.15, "density_g_per_cm3": 7.35, "volume_Å3_per_atom": 15.98, "magnetic_order": "none", "formation_energy_with_spin_orbit_eV_per_atom": -1.277, "band_gap_with_spin_orbit_eV": 0.99, "least_direct_gap_with_spin_orbit_eV": 0.99, "dimensions_of_bonding": 3, "is_polar": false, "nearest_neighbours_Å": {"Li–N": 1.94, "U–N": 1.98, "Ba–N": 2.75}, "neighbours": {"Li": "4 N (1 at 1.94, 1 at 2.00 and 2 at 2.08 Å) [LiN₄, with angles of 96, 110 and 122°]", "Ba": "7 N at 2.75 to 3.15 Å and 1 Li at 2.99 Å [1 more N at 3.70 Å]", "U": "6 N at 1.98 to 2.42 Å, 3 Li (2 at 2.83 and 1 at 3.63 Å) and 4 U (2 at 3.50 and 2 at 3.63 Å) [UN₆ octahedron, uneven bonds, angles 77 to 108°]", "N1": "1 Li at 1.94 Å, 2 U at 2.25 Å and 3 Ba (1 at 2.75 and 2 at 3.15 Å)", "N2": "3 U (1 at 2.07 and 2 at 2.42 Å) and 2 Ba at 2.94 Å", "N3": "1 U at 1.98 Å, 3 Li (1 at 2.00 and 2 at 2.08 Å) and 2 Ba at 2.96 Å"}, "shortest_distances_of_other_pairs_Å": {"Li–Li": 2.33, "Ba–Ba": 3.63, "Ba–U": 3.8}, "lowest_mixture_of_other_formulas": [{"formula": "Li3UN3", "space_group": "Pm-3m", "share_of_atoms": 0.389, "formation_energy_eV_per_atom": -1.157, "structure_is_from": "OQMD"}, {"formula": "Ba3U4N9", "space_group": "R-3m", "share_of_atoms": 0.323, "formation_energy_eV_per_atom": -1.466, "structure_is_from": "Alexandria"}, {"formula": "Ba3UN4", "space_group": "Pmn2_1", "share_of_atoms": 0.242, "formation_energy_eV_per_atom": -1.103, "structure_is_by_analogy": true}, {"formula": "BaN2", "space_group": "C2/c", "share_of_atoms": 0.045, "formation_energy_eV_per_atom": -0.68, "structure_is_from": "the Materials Project"}], "energy_above_that_mixture_meV_per_atom": -26}, "notes_on_the_results": {"notes": ["Through its 4 N, Li shares edges with 2 Li, 3 Ba and 2 U, and corners with 2 Li (Li–N–Li 122°), 3 Ba and 1 U. Through its 7 N, Ba shares faces with 2 Ba, edges with 3 Li, 2 Ba and 4 U, and corners with 3 Li and 6 U. Through its 6 N, U shares edges with 2 Li, 4 Ba and 4 U, and corners with 1 Li and 6 Ba.", "The crystal lies 61 meV per atom above another structure of this formula, one from our own calculations in space group Cmcm. That structure has a formation energy of −1.309 eV per atom and 15.1 Å³ per atom, and is listed with 12 atoms in its primitive cell. On its own mesh of k-points, that structure's gap is 1.4 eV in r²SCAN.", "The relaxed crystal is itself among the listed phases, one from Alexandria.", "No moments survive from a start with parallel spins.", "The band gap is direct, at the zone-boundary point k = (0.5, 0, −0.5). Here k is in the reciprocal axes of the conventional cell."]}, "run_times": {"relaxation_and_ground_state": ["The learned potential PET-OMat, first guess at the structure, which DFT may not use (12 atoms): 9 s on 4 vCPUs (AMD EPYC).", "r²SCAN single point, 3 runs (12 atoms): from 6 s (36 k-points) to 14 s (192 k-points) on 4 vCPUs (AMD EPYC), summing to 34 s.", "r²SCAN relaxation (12 atoms, 48 k-points, 10 steps): 62 s on 4 vCPUs (AMD EPYC).", "r²SCAN single point with band energies (12 atoms, 48 k-points, bands at 124 k-points): 7 s on 16 vCPUs (AMD EPYC).", "r²SCAN single point with band energies, 2 runs (12 atoms, 48 k-points): 9 s (bands at 32 k-points) and 9 s (bands at 15 k-points) on 4 vCPUs (AMD EPYC).", "r²SCAN+SOC single point with band energies, 2 runs (12 atoms, 36 k-points): 10 s (bands at 15 k-points) and 11 s (with a search for the band edges over many further k-points) on 16 vCPUs (AMD EPYC).", "Together these used 16 vCPU-minutes."]}}